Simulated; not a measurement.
{"subject": "A step of wet etching: the Ti–O bond of Ti(OH)₂F–OTi(OH)₃, attacked in water by H₃O⁺ (hydrolysis), with 3 further water molecules", "context": "The cluster is a free molecule that stands for one site of TiO₂, with no lattice to hold it. A metal starts with at most four neighbours here, fewer than it has in many solids, and so may react far more easily than its film. Its levels include its uptake of water, which is taken to be fast, so they aren't like for like with a nonmetal's. It can take up only the case's own few waters, which it shares with any second metal, so it may still have too few. The etchant is met in acid baths. Clusters and etchants are crossed systematically, so this needn't be a workable etch, and one step's rate isn't a film's etch rate.", "cluster_smiles": "[OH][Ti]([OH])([OH])[O:2][Ti:1]([OH])([OH])[F]", "etchant_smiles": "[OH3+:3]", "numbered_atoms": "1 is the centre, 2 leaves it, and 3 or an atom like it attacks. Protons on N, O, S and halogens are free to move, so the names are of the starting forms.", "total_charge": 1, "method": {"search": "A learned potential (OrbMol-v2), with a correction for the solvent that we fitted to DFT, searched at random for the complexes, intermediates and saddles, with protons passing directly or by way of the other molecules. It kept only paths on which the named etchant breaks the named bond, though a water may bind the centre too, and which leave the cluster's other bonds whole. So an attack by another of the molecules, on another bond or on a capping group may be faster. It also left out structures with a further bridge to a metal, which can be much lower. Most of that search ran on a quicker network that we taught to copy the potential, which then refined the lowest. A second search tried more of the waters on each metal, and other ways of sharing them and their protons, at the minima and saddles of the likelier paths, and a third did so again at those that then seemed to decide the barrier. DFT converged those that seemed clearly lower, and ωB97M-V chose among them. B3LYP-D4 binds each of a metal's ligands about 10 kJ/mol more weakly than ωB97M-V. That, and its liking for H₃O⁺, were then allowed for in choosing those forms, the paths and the side wells. All structures are closed shells, so no path by way of radicals, or of the solid's own electrons and holes, was searched.", "structures_and_vibrations": "B3LYP-D4 in PySCF, in a C-PCM continuum of water with SMD's radii (but at least 2 Å for metals), then converged the lowest candidates, followed each saddle downhill to both its ends by relaxations in short steps, and gave the vibrations, by differences of its forces. Its basis is def2-SVP on H to F, and def2-TZVP on heavier atoms without the main groups' f functions, with diffuse functions on N, chalcogens and halogens. Every structure, vibration and energy here is from DFT or beyond. ", "energies": "Final energies are single points by PySCF, in the def2-TZVPD basis with density fitting, in SMD's continuum of water at 25 °C, with SMD18's radii for Br and I and at least 2 Å for each metal. Elements past Kr have def2's scalar-relativistic core potentials, and there is no other relativity, no spin–orbit coupling and no counterpoise correction. The second continuum is C-PCM, with 1.2 times the van der Waals radii (1.32 Å for H, and at least 2.4 Å for metals) and no surface tensions. The values in a vacuum are on the same structures. There most ions with two or more negative charges don't bind their last electrons, which only the basis holds in. CCSD(T) is a composite estimate of its basis limit in a vacuum, with ωB97M-V's solvation energy added: Hartree–Fock in quadruple zeta, MP2's correlation extrapolated from triple and quadruple zeta (both by PySCF), and Psi4's DLPNO-CCSD(T) less its local MP2 in triple zeta, with its normal cut-offs, but for a tight one on pairs and looser ones on triples. The bases are jun-cc-pV(n+d)Z for H, B to F and Al to Cl, cc-pwCVnZ for the d block, and aug-cc-pwCVnZ less its highest diffuse shell for the heavier p block, with core potentials from Cu on. The d block's outer cores and the heavier p block's d shells are correlated, and other cores are frozen. On 14 small reactions of ours, the local approximation was 0.014 eV (0.6% of their mean size) from canonical CCSD(T) on average, and at most 0.04 eV (3%), and bound every complex a little too weakly.", "charges_and_bond_orders": "Charges, Wiberg's bond orders (both in intrinsic atomic orbitals) and frontier levels are ωB97M-V's in SMD. Atoms are numbered by their lines in that point's own structure, and angles are in degrees.", "free_energies": "A free energy adds to each method's energy the zero-point and thermal terms of a rigid rotor and harmonic oscillator, with Grimme's free-rotor entropy for soft modes, at 1 mol/L. Each state is the lowest arrangement that was found for it, with no symmetry number or entropy of conformers, so values are for one bond. Changes of conformer and of hydrogen bonds, the moves of protons away from an intermediate's centre or within the reactants' and products' complexes, and a metal's uptake of water are all taken to be fast.", "barriers_and_rates": "The barrier is the largest rise in free energy along the path, from the separate reactants, their complex, or any intermediate that is reached before that rise's top. B3LYP-D4, with estimated thermal terms, judges which minima off the path are so reached. But where such a minimum seemed deep enough to raise the barrier, and its way in lay within about 30 kJ/mol of that top, ωB97M-V at 25 °C settles it for all methods. Every method's barrier is along the path that is lowest by ωB97M-V, which needn't be its own lowest. Rates are Eyring's, with no tunnelling or recrossing. The continuum is that of pure water at 25 °C at every temperature, which is a rough stand-in for a hot or concentrated bath, and its own entropy is counted in the energy. Bringing molecules together costs a gas's entropy here, so a barrier from the separate reactants probably grows too fast with temperature, by roughly 15 kJ/mol in 100 K, and these rates give no reliable activation energy."}, "known_errors": "These calculations missed their check against measurements, in every method. On 31 measured rates of molecules in water, ωB97M-V's barriers are 13 kJ/mol (17%) off on average, which is over a hundredfold in rate. It orders 49 of 53 clearly different pairs of molecules' rates rightly, but its differences are about as far off as the measured ones are large. Against 19 etch rates of Si, Ge and their compounds, each taken as one site's barrier, it's 27 kJ/mol (30%) off, and orders only 16 of 21 clear pairs rightly, so it doesn't predict selectivities. Its 22 activation energies are 30 kJ/mol (51%) too low on average. No molecule tested an oxidation, fluoride's attack on Si, or any bond of Si or Ge but Si–O, and nothing tested HfO₂, ZrO₂, a low-k film or any III–V compound but AlN. For metals, ωB97M-V's barriers are 15 kJ/mol (29%) too low on average for eight exchanges on dissolved Al and Ga. Against nine etch rates of metals' oxides they are 44 (54%) too low, and order only 8 of 14 clear pairs rightly. Water's own path also runs in such a bath, so a barrier above water's doesn't mean that this etchant slows the step. In our own tests, three new searches in place of the one, with an earlier and less thorough way of following them up, moved 102 barriers by 4 kJ/mol (6%) on average, 13 of them by over 10, and by at most 26. Converging and vibrating the structures again in a triple-zeta basis on every atom moved 21 smaller cases' barriers by 1.2 kJ/mol (1.4%) on average, and by at most 4. The forces leave out the grid's response. Adding it, on a finer grid, moved 34 structures' free energies by 0.3 kJ/mol on average (0.4% of a typical barrier), and by at most 3.", "separate_reactants": {"about": "The zero of every level is the cluster alone at 1 mol/L, and the etchant together with its waters at 1 mol/L, each in the continuum. Its metal has taken up no more water there, so the other levels include any that it then binds.", "cluster": {"centre": "Ti6", "centre's_charge": 1.58, "centre's_neighbours": [{"atoms": "Ti6–O5", "group": "O(Ti), which leaves", "length_ang": 1.784, "bond_order": 1.05, "charge": -0.74, "hydrogen_bonds_accepted": 0}, {"atoms": "Ti6–O7", "group": "OH", "length_ang": 1.8, "bond_order": 1.02, "charge": -0.77, "hydrogen_bonds_accepted": 0, "angle_from_the_leaving_atom": 112}, {"atoms": "Ti6–O8", "group": "OH", "length_ang": 1.827, "bond_order": 0.93, "charge": -0.79, "hydrogen_bonds_accepted": 1, "angle_from_the_leaving_atom": 105}, {"atoms": "Ti6–F9", "group": "F", "length_ang": 1.811, "bond_order": 0.76, "charge": -0.53, "hydrogen_bonds_accepted": 0, "angle_from_the_leaving_atom": 110}], "highest_filled_eV": -11.323, "lowest_empty_eV": 0.378}, "etchant_with_its_waters": {"molecules": "H₃O⁺ + 3 H₂O", "highest_filled_eV": -12.24, "imaginary_modes_counted_as_real_per_cm": ["30i"]}}, "mechanism": "hydrolysis, in which the metal's uptake of water isn't counted as a step of its own", "lowest_path_found": [{"point": "the reactants' complex", "molecules": "Ti₂H₁₄O₁₀F⁺", "free_energy_at_25_C_kJ_per_mol": {"ωB97M-V": -31.3, "PBE0-D3(BJ)": -6.3, "r²SCAN-D4": -28.5, "LC-ωPBE-D3(BJ)": -17.4, "ωB97M-V in C-PCM": -45.2}, "energy_without_thermal_terms_by_ωB97M-V_kJ_per_mol": -114.9, "centre": "Ti6", "centre's_charge": 1.51, "centre's_neighbours": [{"atoms": "Ti6–O5", "group": "O(Ti), which leaves", "length_ang": 1.803, "bond_order": 1.04, "charge": -0.68, "hydrogen_bonds_accepted": 0}, {"atoms": "Ti6–O7", "group": "OH", "length_ang": 1.878, "bond_order": 0.82, "charge": -0.78, "hydrogen_bonds_accepted": 1, "angle_from_the_leaving_atom": 94}, {"atoms": "Ti6–F9", "group": "F", "length_ang": 1.857, "bond_order": 0.68, "charge": -0.56, "hydrogen_bonds_accepted": 0, "angle_from_the_leaving_atom": 100}, {"atoms": "Ti6–O10", "group": "OH₂", "length_ang": 2.245, "bond_order": 0.24, "charge": -0.72, "hydrogen_bonds_accepted": 0, "angle_from_the_leaving_atom": 178}, {"atoms": "Ti6–O12", "group": "OH₂", "length_ang": 2.207, "bond_order": 0.28, "charge": -0.7, "hydrogen_bonds_accepted": 0, "angle_from_the_leaving_atom": 94}, {"atoms": "Ti6–O13", "group": "OH", "length_ang": 1.899, "bond_order": 0.75, "charge": -0.81, "hydrogen_bonds_accepted": 1, "angle_from_the_leaving_atom": 97}]}, {"point": "saddle 1", "what": "Between the two ends of its descents, Ti6–O5 breaks.", "unstable_mode_per_cm": "56i", "that_mode_mostly_changes": ["O5–Ti6"], "free_energy_at_25_C_kJ_per_mol": {"ωB97M-V": 15.2, "PBE0-D3(BJ)": 39.7, "r²SCAN-D4": 25.9, "LC-ωPBE-D3(BJ)": 22.7, "ωB97M-V in C-PCM": 13.2}, "energy_without_thermal_terms_by_ωB97M-V_kJ_per_mol": -69.7, "centre": "Ti6", "centre's_charge": 1.44, "centre's_neighbours": [{"atoms": "Ti6–O5", "group": "OH(Ti), which leaves", "length_ang": 3.059, "bond_order": 0.03, "charge": -0.76, "hydrogen_bonds_accepted": 1}, {"atoms": "Ti6–O3", "group": "OH₂", "length_ang": 2.156, "bond_order": 0.29, "charge": -0.71, "hydrogen_bonds_accepted": 0, "angle_from_the_leaving_atom": 70}, {"atoms": "Ti6–O7", "group": "OH₂", "length_ang": 2.136, "bond_order": 0.32, "charge": -0.72, "hydrogen_bonds_accepted": 0, "angle_from_the_leaving_atom": 58}, {"atoms": "Ti6–O8", "group": "O", "length_ang": 1.639, "bond_order": 1.94, "charge": -0.68, "hydrogen_bonds_accepted": 0, "angle_from_the_leaving_atom": 166}, {"atoms": "Ti6–F9", "group": "F", "length_ang": 1.898, "bond_order": 0.56, "charge": -0.57, "hydrogen_bonds_accepted": 1, "angle_from_the_leaving_atom": 83}, {"atoms": "Ti6–O10", "group": "OH", "length_ang": 1.884, "bond_order": 0.77, "charge": -0.81, "hydrogen_bonds_accepted": 1, "angle_from_the_leaving_atom": 81}]}, {"point": "the products' complex", "molecules": "TiH₈O₅F⁺ + TiH₆O₅", "free_energy_at_25_C_kJ_per_mol": {"ωB97M-V": 4.4, "PBE0-D3(BJ)": 24.3, "r²SCAN-D4": 14.0, "LC-ωPBE-D3(BJ)": 9.9, "ωB97M-V in C-PCM": -0.7}, "energy_without_thermal_terms_by_ωB97M-V_kJ_per_mol": -72.9, "centre": "Ti6", "centre's_charge": 1.47, "centre's_neighbours": [{"atoms": "Ti6–O5", "group": "OH(Ti), which leaves", "length_ang": 4.07, "bond_order": 0, "charge": -0.8, "hydrogen_bonds_accepted": 1}, {"atoms": "Ti6–O4", "group": "OH₂", "length_ang": 2.452, "bond_order": 0.14, "charge": -0.76, "hydrogen_bonds_accepted": 0}, {"atoms": "Ti6–O8", "group": "O", "length_ang": 1.647, "bond_order": 1.87, "charge": -0.63, "hydrogen_bonds_accepted": 1}, {"atoms": "Ti6–F9", "group": "F", "length_ang": 1.841, "bond_order": 0.71, "charge": -0.55, "hydrogen_bonds_accepted": 0}, {"atoms": "Ti6–O10", "group": "OH₂", "length_ang": 2.043, "bond_order": 0.44, "charge": -0.69, "hydrogen_bonds_accepted": 0}, {"atoms": "Ti6–O11", "group": "OH₂", "length_ang": 2.08, "bond_order": 0.38, "charge": -0.71, "hydrogen_bonds_accepted": 0}, {"atoms": "Ti6–O12", "group": "OH₂", "length_ang": 2.145, "bond_order": 0.32, "charge": -0.7, "hydrogen_bonds_accepted": 0}]}], "barrier": {"at_25_C_kJ_per_mol": {"ωB97M-V": 46.4, "PBE0-D3(BJ)": 46.0, "r²SCAN-D4": 54.3, "LC-ωPBE-D3(BJ)": 40.0, "ωB97M-V in C-PCM": 58.3}, "range_over_the_methods_kJ_per_mol": 18.3, "that_range_as_percent_of_ωB97M-V's_barrier": 39, "by_ωB97M-V_it_runs": "from the reactants' complex to saddle 1", "its_parts_by_ωB97M-V_kJ_per_mol": {"energy_in_a_vacuum": 71.0, "the_continuum": -25.8, "zero_point_energy": 1.1, "thermal_enthalpy": -2.4, "minus_T_times_entropy": 2.5}, "the_same_rise_by_the_structures'_B3LYP-D4_kJ_per_mol": 38.0}, "rates": [{"celsius": 25, "barrier_by_ωB97M-V_kJ_per_mol": 46.4, "log10_of_the_rate_per_second_with_1_mol_per_L_of_etchant": {"ωB97M-V": 4.7, "PBE0-D3(BJ)": 4.7, "r²SCAN-D4": 3.3, "LC-ωPBE-D3(BJ)": 5.8, "ωB97M-V in C-PCM": 2.6}}, {"celsius": 80, "barrier_by_ωB97M-V_kJ_per_mol": 47.0, "log10_of_the_rate_per_second_with_1_mol_per_L_of_etchant": {"ωB97M-V": 5.9, "PBE0-D3(BJ)": 5.2, "r²SCAN-D4": 4.7, "LC-ωPBE-D3(BJ)": 6.9, "ωB97M-V in C-PCM": 4.2}}, {"celsius": 160, "barrier_by_ωB97M-V_kJ_per_mol": 48.0, "log10_of_the_rate_per_second_with_1_mol_per_L_of_etchant": {"ωB97M-V": 7.2, "PBE0-D3(BJ)": 4.7, "r²SCAN-D4": 6.2, "LC-ωPBE-D3(BJ)": 6.7, "ωB97M-V in C-PCM": 5.7}}], "net_reaction": {"about": "That bond's reaction with the neutral reagent, between separate molecules in the continuum with no explicit water, each at 1 mol/L but for water, which is pure. Against eight measured equilibria, ωB97M-V's net reactions are 28 kJ/mol (109%) too favourable for the four in which HF replaces a borate's OH, and 6 (47%) off on average for the rest.", "smiles": "O + [OH][Ti]([OH])([OH])[O][Ti]([OH])([OH])[F] >> [OH][Ti]([OH])([OH])[F] + [OH][Ti]([OH])([OH])[OH]", "free_energy_at_25_C_kJ_per_mol": {"ωB97M-V": 6.9, "PBE0-D3(BJ)": 10.3, "r²SCAN-D4": 9.9, "LC-ωPBE-D3(BJ)": 8.1, "CCSD(T)": 20.0, "ωB97M-V in C-PCM": 3.8}, "energy_without_thermal_terms_by_ωB97M-V_kJ_per_mol": 40.6}, "starts_in_the_search": 11741, "series": ["M(OH)₂F–OM(OH)₃, in which what changes is the element M", "Ti(OH)₂F–OTi(OH)₃ with each etchant"], "structures_ang": {"the separate cluster": ["O -1.925 -0.569 -0.131", "Ti -0.683 -0.409 -1.431", "O -1.068 0.923 -2.610", "O -0.479 -1.943 -2.391", "O 0.846 -0.020 -0.483", "Ti 1.305 0.154 1.232", "O 1.977 1.783 1.598", "O -0.243 -0.149 2.154", "F 2.538 -1.098 1.671", "H -1.635 -0.459 0.803", "H -1.525 1.748 -2.380", "H -0.603 -2.835 -2.029", "H 1.986 2.567 1.023", "H -0.491 0.308 2.975"], "the reactants' complex": ["O 3.000 2.009 -0.784", "Ti 1.851 0.491 0.308", "O 3.359 -0.531 0.317", "O 2.082 1.334 1.903", "O 0.511 -0.698 0.705", "Ti -1.149 -1.215 0.229", "O -0.645 -1.615 -1.535", "O 0.338 1.959 -0.222", "F -1.169 -2.930 0.940", "O -3.245 -1.820 -0.302", "O 1.483 -0.067 -1.759", "O -2.001 -0.853 2.233", "O -1.837 0.523 -0.106", "H 3.928 2.093 -0.509", "H 3.683 -1.071 -0.421", "H 1.434 1.889 2.364", "H -1.317 -1.722 -2.226", "H -0.579 1.540 -0.186", "H 0.307 2.740 0.353", "H -3.386 -2.759 -0.505", "H -3.675 -1.325 -1.018", "H 1.398 0.650 -2.407", "H 2.641 2.912 -0.806", "H -2.631 -0.127 2.369", "H -2.366 -1.625 2.695", "H 0.669 -0.644 -1.848", "H -2.683 0.863 0.219"], "saddle 1": ["O 1.850 -0.171 -0.073", "Ti 0.727 0.955 1.363", "O -1.318 0.683 -2.928", "O 1.776 2.408 1.106", "O -0.549 1.158 0.023", "Ti -1.325 -1.162 -1.812", "O -2.785 0.051 -0.833", "O -2.058 -2.174 -2.873", "F -1.280 -2.148 -0.191", "O 0.538 -1.168 -2.094", "O 2.341 0.155 2.649", "O 0.010 -1.058 1.797", "O -0.202 1.497 2.819", "H 2.478 -0.833 0.255", "H -0.726 0.717 -3.697", "H 2.482 2.504 0.447", "H -3.401 -0.399 -0.231", "H -2.198 0.629 -0.276", "H 0.981 -1.710 -2.764", "H -2.168 1.056 -3.215", "H -0.289 1.605 -0.800", "H 3.248 0.420 2.421", "H 2.364 -0.808 2.774", "H -0.467 -1.513 1.055", "H -0.552 -1.154 2.581", "H 1.382 -0.578 -0.870", "H -0.858 1.042 3.369"], "the products' complex": ["O -3.769 -0.164 0.855", "Ti -2.298 0.880 0.918", "O -0.571 2.232 1.082", "O 2.134 -2.650 -0.938", "O -1.798 0.780 -0.895", "Ti 2.055 -0.320 -0.180", "O -3.162 2.399 1.505", "O 1.778 1.193 0.410", "F 3.678 -0.815 0.531", "O 0.896 -1.282 1.200", "O 0.482 -0.283 -1.541", "O 3.158 0.075 -1.977", "O -1.252 -0.162 2.087", "H -4.724 -0.019 0.918", "H -0.665 3.068 0.600", "H 3.024 -2.929 -1.207", "H -4.128 2.400 1.601", "H 0.320 1.864 0.826", "H 0.716 -2.225 1.053", "H 1.549 -2.952 -1.651", "H -0.403 0.144 -1.287", "H 4.078 0.374 -1.883", "H 0.288 -1.046 -2.108", "H 2.742 0.662 -2.630", "H -2.462 0.420 -1.505", "H 0.049 -0.845 1.560", "H -1.716 -0.800 2.654"]}, "run_times": ["search by a learned potential (OrbMol-v2) plus a model of solvation (27 atoms): 500 s on 32 vCPUs (AMD EPYC).", "convergence of saddles, with the descents to their ends, by B3LYP-D4 in C-PCM water, in PySCF, 3 runs (27 atoms): 436 to 1,039 s each on 16 vCPUs (AMD EPYC, Intel Xeon).", "relaxation of the lowest candidates by B3LYP-D4 in C-PCM water, in PySCF, 5 runs (27 atoms): 337 to 615 s each on 16 vCPUs (AMD EPYC, Intel Xeon).", "search by a learned potential (OrbMol-v2) plus a model of solvation, 5 runs (13 to 27 atoms): 116 to 1,052 s each on 16 vCPUs (AMD EPYC, Intel Xeon).", "vibrations by B3LYP-D4 in C-PCM water, in PySCF, 3 runs (27 atoms): 794 to 910 s each on 32 vCPUs (AMD EPYC, Intel Xeon).", "def2-TZVPD single points in PySCF, in four functionals in SMD water, and in ωB97M-V also in C-PCM and a vacuum, 8 runs (27 atoms): 801 to 1,622 s each on 8 vCPUs (AMD EPYC, Intel Xeon).", "relaxation of the lowest candidates by B3LYP-D4 in C-PCM water, in PySCF (14 atoms): 342 s on 8 vCPUs (AMD EPYC).", "vibrations by B3LYP-D4 in C-PCM water, in PySCF (14 atoms): 234 s on 16 vCPUs (AMD EPYC).", "relaxation of the lowest candidates by B3LYP-D4 in C-PCM water, in PySCF, 4 runs (3 to 13 atoms): 17 to 163 s each on 4 vCPUs (AMD EPYC).", "vibrations by B3LYP-D4 in C-PCM water, in PySCF, 4 runs (3 to 13 atoms): 7 to 149 s each on 4 vCPUs (AMD EPYC, Intel Xeon).", "search by a learned potential (OrbMol-v2) plus a model of solvation, 3 runs (3 to 9 atoms): 10 to 205 s each on 4 vCPUs (AMD EPYC, Intel Xeon).", "def2-TZVPD single points in PySCF, in four functionals in SMD water, and in ωB97M-V also in C-PCM and a vacuum, 5 runs (3 to 14 atoms): 18 to 505 s each on 4 vCPUs (AMD EPYC)."]}